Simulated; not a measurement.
{"formula": "BeF2", "space_group": "P3_121", "property": "effective masses", "method": {"name": "r²SCAN without spin–orbit coupling or phonons, as the bare bands' conductivity masses, averaged over each edge's carriers at 300 K", "program": "The DFT code and BoltzTraP2 26.3.1", "known_error": "We have no test on bands as narrow as its holes', whose masses depend strongly on the functional, and whose real carriers often hop as small polarons, while in our tests the electrons' masses of 12 semiconductors were 8% off HSE06's."}, "notes": ["A carrier's mass is the harmonic mean over directions.", "The distance to the next band is the least at one k-point, among the states within 0.1 eV of the edge.", "The remaining notes are on the crystal's structure and ground state.", "The gap of a halide in r²SCAN is typically 25 to 35% too narrow, by our tests."], "values": {"electron_mass_mₑ": 0.65, "electron_masses_by_direction_mₑ": {"in the ab plane": 0.66, "along c": 0.65}, "electron_density_of_states_mass_mₑ": 0.65, "effective_density_of_conduction_states_at_300_K_per_cm3": 1.3e+19, "conduction_bottom_at": "Γ", "distance_to_the_next_conduction_band_eV": 4.24, "hole_mass_mₑ": 12, "hole_masses_by_direction_mₑ": {"in the ab plane": 20, "along c": 6.6}, "hole_density_of_states_mass_mₑ": 22, "effective_density_of_valence_states_at_300_K_per_cm3": 2.6e+21, "valence_top_at": "K", "distance_to_the_next_valence_band_eV": 0.0}, "structure": {"cell": {"a": 4.68, "c": 5.139}, "sites": [["Be", "3a", 0.4631, 0, "1/3"], ["F", "6c", 0.1339, 0.7213, 0.4441]], "relaxed_in": "r²SCAN", "starting_structure": "a measured one from the Crystallography Open Database"}, "ground_state": {"method": "r²SCAN", "program": "dft", "energy_above_hull_meV_per_atom": 0, "magnetic_order": "none"}, "run_times": {"this_property": ["r²SCAN single point with band energies, 2 runs (9 atoms, 5×5×5 k-mesh): 8 s (bands at 49 k-points) and 9 s (bands at 72 k-points) on 4 vCPUs (AMD EPYC).", "r²SCAN single point with band energies, 3 runs (9 atoms, 5×5×5 k-mesh): from 6 s (bands at 283 k-points) to 7 s (bands at 320 k-points) on 16 vCPUs (AMD EPYC), summing to 19 s.", "BoltzTraP2, band interpolation and Boltzmann transport (9 atoms, 5 bands, 364 irreducible k-points): 8 s on 4 vCPUs (Intel Xeon).", "Together these used 6.7 vCPU-minutes."]}}